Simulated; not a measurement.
{"formula": "MgZr2O5", "space_group": "Cmcm", "property": "phonon spectrum", "method": {"name": "harmonic phonons by finite displacements in r²SCAN", "program": "The DFT code for the forces and phonopy 4.13 for the interpolation, with our own scripts for the force constants and sums", "known_error": "In our tests of r²SCAN on insulators without moments, the highest optical frequency at Γ, without any longitudinal shift, was typically 1.3% from the measured one (91 crystals) and the entropy at 298 K 1.2% (62), with nine in ten within about 6 and 4%, but one soft polar mode was 30% too low."}, "notes": ["The force constants are from frozen waves at 6 distinct wavevectors, on a superlattice that is at least 7 Å across.", "The LO–TO splitting is from Born charges and ε∞ found by perturbation theory with r²SCAN.", "The optical frequencies at Γ are without the shift of the longitudinal modes.", "The sums over the modes are given whether or not the crystal survives to each temperature, and leave out anharmonicity and thermal expansion.", "On a superlattice under 10 Å across the displacements at 0 K may be off by 5% or more.", "An instability between the calculated wavevectors could be missed, as could a weak one to a uniform strain.", "The Debye temperature is that of a Debye spectrum with the same mean frequency, and can lie far from the usual one, which rests on the sound waves.", "The dispersion's lines are in the reciprocal axes of the conventional cell, and run from Γ up to the wave that doubles the primitive cell. A point with * is interpolated, which is least sure for the lowest branches, and can make a real mode imaginary. At ζ = 0 the longitudinal modes have their shift for that direction. On a superlattice under 10 Å across, a low mode with * can be off by half or more, as one was in our test of HfVGe. Here the interpolation may well make the lowest modes too soft.", "Wavevectors q are in the reciprocal axes of the conventional cell. After ≡ comes the shortest equivalent one.", "The remaining notes are on the crystal's structure and ground state.", "The gap in r²SCAN is typically 20 to 30% too narrow, by our tests."], "caution": "Some of these results are doubtful; see the notes after them.", "structure": {"cell": {"a": 3.975, "b": 10.375, "c": 10.458}, "sites": [["Mg", "4c", 0, 0.185, 0.25], ["Zr", "8f", 0, 0.1369, 0.5691], ["O", "4c", 0, 0.769, 0.25], ["O", "8f", 0, 0.0486, 0.1138], ["O", "8f", 0, 0.3048, 0.069]], "relaxed_in": "r²SCAN", "starting_structure": "a calculated one from the Open Quantum Materials Database"}, "values": {"has_imaginary_modes": false, "highest_frequency_cm-1": 808, "optical_frequencies_at_gamma_cm-1": [83, 97, 138, 139, 166, 169, 170, 172, 191, 219, 229, 236, 236, 249, 262, 262, 298, 301, 308, 310, 331, 343, 354, 355, 355, 359, 365, 408, 411, 428, 453, 458, 459, 492, 513, 536, 561, 602, 613, 620, 622, 676, 690, 713, 728], "highest_longitudinal_frequency_at_gamma_cm-1": 808, "frequencies_at_zone_boundary_cm-1": {"q = (0, 0, 1/2)": [55, 55, 63, 63, 108, 108, 144, 144, 166, 166, 200, 200, 223, 223, 226, 226, 254, 254, 294, 294, 309, 309, 338, 338, 347, 347, 348, 348, 382, 382, 407, 407, 448, 448, 470, 470, 524, 524, 583, 583, 608, 608, 638, 638, 701, 701, 727, 727], "q = (1, 0, 0) ≡ (0, 1, 0)": [63, 84, 99, 128, 142, 144, 145, 148, 150, 153, 163, 201, 218, 228, 242, 244, 245, 246, 274, 280, 286, 307, 332, 335, 340, 343, 345, 353, 364, 385, 395, 419, 445, 452, 498, 499, 513, 536, 541, 569, 578, 586, 602, 613, 694, 735, 746, 799], "q = (1, 0, 1/2) ≡ (0, 1, 1/2)": [87, 87, 115, 115, 129, 129, 146, 146, 157, 157, 186, 186, 216, 216, 236, 236, 266, 266, 277, 277, 293, 293, 331, 331, 339, 339, 349, 349, 372, 372, 416, 416, 450, 450, 500, 500, 524, 524, 553, 553, 582, 582, 608, 608, 708, 708, 778, 778], "q = (1/2, 1/2, 0)": [95, 116, 127, 137, 139, 160, 161, 182, 196, 200, 206, 219, 228, 229, 249, 262, 278, 282, 285, 315, 316, 330, 335, 344, 345, 362, 364, 377, 380, 392, 420, 425, 430, 440, 470, 476, 482, 495, 499, 506, 603, 641, 660, 696, 756, 759, 760, 764], "q = (1/2, 1/2, 1/2)": [108, 108, 130, 130, 147, 147, 178, 178, 198, 198, 214, 214, 235, 235, 256, 256, 268, 268, 290, 290, 320, 320, 342, 342, 368, 368, 375, 375, 388, 388, 418, 418, 455, 455, 457, 457, 483, 483, 506, 506, 616, 616, 683, 683, 758, 758, 762, 762]}, "dispersion_cm-1": {"(ζ, 0, 0)": {"ζ = 0": [0, 0, 0, 83, 97, 138, 139, 166, 169, 170, 172, 191, 219, 229, 236, 236, 249, 262, 270, 299, 301, 308, 310, 331, 354, 355, 355, 359, 365, 408, 411, 420, 428, 453, 458, 459, 492, 513, 561, 602, 613, 620, 622, 676, 690, 713, 728, 774], "ζ = 1/2*": [109, 117, 137, 139, 141, 156, 156, 170, 181, 201, 205, 210, 220, 232, 261, 262, 279, 295, 302, 314, 318, 322, 338, 340, 347, 366, 369, 375, 378, 387, 402, 428, 438, 441, 475, 476, 482, 495, 498, 503, 601, 641, 659, 696, 756, 758, 762, 762], "ζ = 1": [63, 84, 99, 128, 142, 144, 145, 148, 150, 153, 163, 201, 218, 228, 242, 244, 245, 246, 274, 280, 286, 307, 332, 335, 340, 343, 345, 353, 364, 385, 395, 419, 445, 452, 498, 499, 513, 536, 541, 569, 578, 586, 602, 613, 694, 735, 746, 799]}, "(0, ζ, 0)": {"ζ = 0": [0, 0, 0, 83, 97, 138, 139, 166, 169, 170, 172, 191, 219, 229, 236, 236, 249, 262, 262, 299, 301, 308, 310, 343, 352, 354, 355, 355, 359, 389, 411, 428, 453, 458, 459, 492, 513, 535, 554, 561, 602, 613, 622, 622, 676, 713, 728, 808], "ζ = 1/2*": [39, 60, 96, 117, 121, 139, 145, 147, 157, 158, 161, 201, 208, 233, 239, 241, 241, 258, 270, 291, 292, 306, 320, 344, 346, 347, 351, 354, 379, 383, 390, 421, 450, 453, 475, 491, 514, 536, 556, 571, 594, 595, 602, 613, 693, 729, 734, 803], "ζ = 1": [63, 84, 99, 128, 142, 144, 145, 148, 150, 153, 163, 201, 218, 228, 242, 244, 245, 246, 274, 280, 286, 307, 332, 335, 340, 343, 345, 353, 364, 385, 395, 419, 445, 452, 498, 499, 513, 536, 541, 569, 578, 586, 602, 613, 694, 735, 746, 799]}, "(0, 0, ζ)": {"ζ = 0": [0, 0, 0, 85, 97, 138, 139, 166, 169, 170, 172, 191, 219, 229, 236, 236, 249, 262, 288, 299, 301, 310, 331, 343, 346, 354, 355, 359, 365, 379, 408, 411, 428, 458, 459, 492, 513, 535, 557, 602, 613, 620, 622, 639, 690, 713, 725, 728], "ζ = 1/4*": [28, 33, 58, 76, 87, 141, 142, 145, 168, 168, 185, 198, 220, 224, 229, 242, 245, 260, 293, 295, 299, 320, 328, 344, 345, 349, 352, 353, 374, 381, 407, 409, 435, 456, 461, 484, 517, 532, 565, 603, 604, 611, 633, 639, 693, 709, 726, 727], "ζ = 1/2": [55, 55, 63, 63, 108, 108, 144, 144, 166, 166, 200, 200, 223, 223, 226, 226, 254, 254, 294, 294, 309, 309, 338, 338, 347, 347, 348, 348, 382, 382, 407, 407, 448, 448, 470, 470, 524, 524, 583, 583, 608, 608, 638, 638, 701, 701, 727, 727]}}, "density_of_states": {"bin_width_cm-1": 50, "percent_of_modes": [0, 3, 9, 10, 10, 11, 10, 10, 8, 7, 5, 2, 4, 3, 4, 4, 0]}, "mean_frequency_cm-1": 366, "mean_frequency_by_element_cm-1": {"Mg": 296, "Zr": 238, "O": 431}, "debye_temperature_of_the_mean_frequency_K": 702, "widest_gap_cm-1": 0, "zero_point_energy_meV_per_atom": 68.1, "vibrational_free_energy_meV_per_atom": {"50 K": 68, "100 K": 67, "200 K": 59, "298 K": 44, "600 K": -37, "1000 K": -201}, "vibrational_entropy_J_per_K_mol_atoms": {"50 K": 0.8, "100 K": 3.7, "200 K": 11.2, "298 K": 18.0, "600 K": 32.9, "1000 K": 45.0}, "isochoric_heat_capacity_J_per_K_mol_atoms": {"50 K": 2.0, "100 K": 7.0, "200 K": 14.9, "298 K": 19.0, "600 K": 23.1, "1000 K": 24.2}, "isochoric_specific_heat_at_298_K_J_per_g_K": 0.529, "mean_on_site_force_constant_N_per_m": {"Mg": 141, "Zr": 401, "O": 209}, "rms_displacement_along_one_axis_at_298_K_Å": null, "rms_displacement_along_one_axis_at_0_K_Å": {"Mg": 0.052, "Zr": 0.033, "O": 0.057}, "rms_displacement_by_axis_at_298_K_Å": null}, "ground_state": {"method": "r²SCAN", "program": "dft", "energy_above_hull_meV_per_atom": 54, "magnetic_order": "none"}, "notes_on_the_results": {"notes": ["The zone's boundary is listed only where a wave doubles the cell. The softest mode there has 67% of its kinetic energy on Zr and 27% on O, and moves the atoms mostly along b.", "The spectrum has no gap wider than 6 cm⁻¹.", "In the interpolation, a few waves near zero frequency give 15% of the atoms' mass-weighted mean square displacement when warm. So the displacements at 298 K are unsettled and may be far off, and those at 0 K and the sums at 50 to 200 K are less sure than the rest."]}, "run_times": {"this_property": ["r²SCAN single point, 17 runs (16 atoms, 64 k-points): 21 to 29 s each on 4 vCPUs (AMD EPYC), summing to 6.7 min.", "r²SCAN single point, 49 runs (32 atoms, 32 k-points): 11 to 32 s each on 16 vCPUs (AMD EPYC), summing to 15 min.", "r²SCAN DFPT permittivity and Born charges with their ground state (16 atoms, 48 k-points, further k-points of its own for the field's response): 8 s on 16 vCPUs (AMD EPYC).", "phonopy, phonon spectrum and thermal properties from given force constants (16 atoms): 4 s on 4 vCPUs (AMD EPYC).", "phonopy, phonon density of states from given force constants (16 atoms): 3 s on 4 vCPUs (AMD EPYC).", "phonopy, phonon dispersion from given force constants (16 atoms): 2 s on 4 vCPUs (AMD EPYC).", "Together these used 4.4 vCPU-hours."]}}